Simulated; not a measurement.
{"formula": "Li2AgScF6", "space_group": "R3", "property": "effective masses", "method": {"name": "r²SCAN without spin–orbit coupling or phonons, as the bare bands' conductivity masses, averaged over each edge's carriers at 300 K", "program": "The DFT code and BoltzTraP2 26.3.1", "known_error": "We have no test on bands as narrow as its holes', whose masses depend strongly on the functional, and whose real carriers often hop as small polarons, while in our tests the electrons' masses of 12 semiconductors were 8% off HSE06's."}, "notes": ["A carrier's mass is the harmonic mean over directions.", "The distance to the next band is the least at one k-point, among the states within 0.1 eV of the edge.", "Values are capped at 50 mₑ. A heavier mass is only rough, and the interpolation's noise can make it far too light.", "Coordinates of k are in the reciprocal axes of the conventional cell.", "The remaining notes are on the crystal's structure and ground state.", "r²SCAN puts Cu's and Ag's filled d levels too high, so such a compound's gap is typically 1 to 2 eV too narrow, and can close."], "structure": {"cell": {"a": 5.338, "c": 14.333}, "sites": [["Li", "3a", 0, 0, 0], ["Li", "3a", 0, 0, 0.493], ["Ag", "3a", 0, 0, 0.2241], ["Sc", "3a", 0, 0, 0.7011], ["F", "9b", 0.0093, 0.3407, 0.0954], ["F", "9b", 0.0193, 0.5906, 0.2723]], "relaxed_in": "r²SCAN", "starting_structure": "a calculated one from the Alexandria database"}, "values": {"electron_mass_mₑ": 0.67, "electron_masses_by_direction_mₑ": {"in the ab plane": 0.67, "along c": 0.68}, "electron_density_of_states_mass_mₑ": 0.67, "effective_density_of_conduction_states_at_300_K_per_cm3": 1.4e+19, "conduction_bottom_at": "Γ", "distance_to_the_next_conduction_band_eV": 1.11, "hole_mass_mₑ": 16, "hole_masses_by_direction_mₑ": {"in the ab plane": 12, "along c": "over 50"}, "hole_density_of_states_mass_mₑ": 24, "effective_density_of_valence_states_at_300_K_per_cm3": 2.9e+21, "valence_top_at": "zone-boundary point k = (0.5, 0, 0.5)", "distance_to_the_next_valence_band_eV": 0.01}, "ground_state": {"method": "r²SCAN", "program": "dft", "energy_above_hull_meV_per_atom": 38, "magnetic_order": "none"}, "notes_on_the_results": {"notes": ["Holes, whose edge lies at the zone-boundary point k = (0.5, 0, 0.5): 12.1 mₑ in the ab plane and 53 along c, with a harmonic mean of 16.3. Their density-of-states mass, with all bands and valleys, is 23.9 mₑ. At the edge's own wavevector, the next band lies 0.16 eV lower. Among the states within 0.1 eV of the edge, that vertical distance falls to about 0.01 eV."]}, "run_times": {"this_property": ["r²SCAN single point with band energies, 2 runs (10 atoms, 98 k-points): 19 s (bands at 78 k-points) and 23 s (bands at 94 k-points) on 4 vCPUs (Intel Xeon).", "r²SCAN single point with band energies, 3 runs (10 atoms, 98 k-points): from 9 s (bands at 287 k-points) to 11 s (bands at 320 k-points) on 16 vCPUs (Intel Xeon), summing to 31 s.", "BoltzTraP2, band interpolation and Boltzmann transport (10 atoms, 3 bands, 419 irreducible k-points): 6 s on 4 vCPUs (Intel Xeon).", "Together these used 11 vCPU-minutes."]}}